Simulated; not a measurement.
{"formula": "RbNaPdF6", "space_group": "P312", "property": "effective masses", "method": {"name": "r²SCAN without spin–orbit coupling or phonons, as the bare bands' conductivity masses, averaged over each edge's carriers at 300 K", "program": "The DFT code and BoltzTraP2 26.3.1"}, "notes": ["A carrier's mass is the harmonic mean over directions.", "The distance to the next band is the least at one k-point, among the states within 0.1 eV of the edge.", "Coordinates of k are in the reciprocal axes of the conventional cell.", "The remaining notes are on the crystal's structure and ground state.", "In our tests on compounds of Rh, Ir, Pd, Pt or Au with oxygen or a halogen, the gap in r²SCAN was typically 30 to 50% narrower than HSE06's, which may itself be too wide."], "caution": "Some of these results are doubtful; see the notes after them.", "values": {"electron_mass_mₑ": 25, "electron_masses_by_direction_mₑ": {"in the ab plane": 27, "along c": 23}, "electron_density_of_states_mass_mₑ": 25, "effective_density_of_conduction_states_at_300_K_per_cm3": 3.2e+21, "conduction_bottom_at": "near k = (0.66, −0.32, 0.09)", "distance_to_the_next_conduction_band_eV": 0.0, "hole_mass_mₑ": 21, "hole_masses_by_direction_mₑ": {"in the ab plane": 18, "along c": 31}, "hole_density_of_states_mass_mₑ": 29, "effective_density_of_valence_states_at_300_K_per_cm3": 3.8e+21, "valence_top_at": "L", "distance_to_the_next_valence_band_eV": 0.0}, "structure": {"cell": {"a": 5.654, "c": 5.893}, "sites": [["Rb", "1a", 0, 0, 0], ["Na", "1d", "1/3", "2/3", 0.5], ["Pd", "1f", "2/3", "1/3", 0.5], ["F", "6l", 0.3923, 0.0496, 0.6851]], "relaxed_in": "r²SCAN", "starting_structure": "a calculated one from the Alexandria database"}, "ground_state": {"method": "r²SCAN", "program": "dft", "energy_above_hull_meV_per_atom": 24, "magnetic_order": "none"}, "notes_on_the_results": {"on_the_method": {"known_error": "We have no test on bands as narrow as its electrons' and holes', whose masses depend strongly on the functional, and whose real carriers often hop as small polarons."}}, "run_times": {"this_property": ["r²SCAN single point with band energies, 3 runs (9 atoms, 4×4×4 k-mesh): from 7 s (bands at 1 k-point) to 20 s (bands at 149 k-points) on 4 vCPUs (Intel Xeon), summing to 40 s.", "r²SCAN single point with band energies, 2 runs (9 atoms, 4×4×4 k-mesh, bands at 320 k-points): 11 to 15 s each on 16 vCPUs.", "BoltzTraP2, band interpolation and Boltzmann transport (9 atoms, 5 bands, 172 irreducible k-points): 3 s on 4 vCPUs (AMD EPYC).", "Together these used 9.8 vCPU-minutes."]}}